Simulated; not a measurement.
{"property": "binding energies and charge levels of a defect pair", "host": "wurtzite GaN", "formula": "GaN", "space_group": "P6_3mc", "defect": "As on a site of N next to an interstitial N", "symbol": "As_N–N_i", "method": "The defects' values and the gaps are calculated by DFT, and not measured. The main ones are the hybrid HSE06's, with r²SCAN's beside them where those were obtained. The program is the DFT code, a plane-wave PAW code, at 420 eV, with one mean-value k-point in each supercell. In every functional the cell is held at r²SCAN's lattice, and the host's sites and the distances between them are r²SCAN's. At each charge r²SCAN relaxed many starts in the small cell (sites, bonds made or broken, spins and random moves), and the best of those in the main cell. HSE06 then relaxed the best few at the charges that might be stable, with further starts where a carrier might settle on one atom. Charged cells have Kumagai and Oba's correction (Phys. Rev. B 89, 195205), by our own code, with the static permittivity. Band edges are the perfect crystal's in the same functional, a hybrid's from a coarse mesh plus r²SCAN's change to a fine one, and they aren't shifted to the measured gap. As a check of the size, r²SCAN's lowest structures were relaxed again in the large cell. There is no spin–orbit coupling, dispersion term or vibrational energy. Each run's spin is collinear and fixed. Open shells with no net spin were tried only on dangling bonds in a covalent crystal, or where some moments had turned over by themselves. Holes on separate anions were mostly tried only with parallel spins, so their net spin is undecided.", "known_error": "Against 60 measured levels of pairs, most of them in Si and none a deep one in an oxide, this method's HSE06 missed by 0.09 eV on average and by at most 0.42, so close levels or spins may be in the wrong order, and 14 of the 60 came out metastable or at or beyond a band's edge. Against 18 measured binding energies HSE06 missed by 0.21 eV on average and by at most 0.74, nearly always binding too strongly. Other functionals' values weren't checked against measurements. Levels in wide-gap oxides and nitrides are probably less sure, since they move with the share of exact exchange. The large cell moved about 95% of r²SCAN's levels and bindings by 0.09 eV or less, though it tends to move a layered host's further. Searching 61 defects again, with three times the random moves, found a lower state in HSE06 for 5 of them, by 0.2 to 0.5 eV, and at 7 of 183 stable charges.", "definitions": "The two parts are nearest neighbours of their kinds of site, and an interstitial lies beside its partner or on an atom beside it. A binding energy is the separate parts' energy less the pair's, so it's positive where they attract. At a fixed charge the parts share it in the cheapest way that their counted states allow, which may leave a hole (h⁺) or an electron (e⁻) to the crystal. At a given Fermi level each has its own stable charge, and electrons come and go at that level. A neutral defect is the lowest of its neutral state and its charged ones with their carriers given to the crystal, at the band's edge or self-trapped. Each charge has the lowest sites, shape and spin that were found for it, so a level may join states on unlike sites. Levels are thermodynamic. Stable charges, structures and unlabelled values are HSE06's. A level at or just beyond an edge is of a localised state, and may lie inside the real gap, above all where HSE06's is too narrow. Another functional's values are for the same charges, from its own valence band, and may lie outside its own gap. They're left out where no such state was obtained in it, or its lowest isn't counted. A state isn't counted if a carrier has over 30% of its weight spread on the far half of the atoms, so shallow, hydrogen-like levels are missing, and such a donor or acceptor shows as charged across the gap. Nor is one in which the host breaks down at an extreme charge, by joining its anions with more holes than the parts bring or by further atoms leaving their sites, though most that have a milder charge's shape do count, as do most pairs with v_O at +2. Such states weren't searched in full. A state's energy is its cell's less the perfect cell's, with its electrons exchanged at the valence band's top and no reservoir for its atoms. Its nearest atoms are in Å from its middle. An atom's moment is the spin in its share of the cell, which can be a neighbour's dangling bond's. A small v is a vacancy.", "notes_with_values_in_HSE06_unless_they_name_another_method": ["Some of these results are doubtful; see the notes after them."], "band_gap_eV": {"HSE06": 3.2, "r2SCAN": 2.35}, "binding_energies": {"at_fixed_charge": [{"reaction": "As_N(+1) + N_i(+2) → As_N–N_i(+3)", "binding_eV": {"HSE06": 1.62, "r2SCAN": 1.22, "r2SCAN_in_the_large_cell": 1.22}}, {"reaction": "As_N(0) + N_i(+1) → As_N–N_i(+1)", "binding_eV": {"HSE06": -0.33, "r2SCAN": -0.39, "r2SCAN_in_the_large_cell": -0.37}}, {"reaction": "As_N(0) + N_i(0) → As_N–N_i(0)", "binding_eV": {"HSE06": -0.26, "r2SCAN": -0.18, "r2SCAN_in_the_large_cell": -0.19}}, {"reaction": "As_N(0) + N_i(-1) → As_N–N_i(-1)", "binding_eV": {"HSE06": -0.43, "r2SCAN": -0.36, "r2SCAN_in_the_large_cell": -0.38}}], "by_fermi_level_in_HSE06": [{"fermi_level": "the valence band's top", "reaction": "As_N(+1) + N_i(+3) + e⁻ → As_N–N_i(+3)", "binding_eV": {"HSE06": 1.6}}, {"fermi_level": "mid-gap", "reaction": "As_N(0) + N_i(+1) → As_N–N_i(+1)", "binding_eV": {"HSE06": -0.33}}, {"fermi_level": "the conduction band's bottom", "reaction": "As_N(0) + N_i(-1) → As_N–N_i(-1)", "binding_eV": {"HSE06": -0.43}}], "between_neutral_defects_in_HSE06": {"binding_eV": {"HSE06": -0.26}, "with_their_carriers_in_the_crystal": []}}, "stable_charges_in_HSE06": [3, 1, 0, -1], "charge_transition_levels": [{"transition": "(+3/+1)", "above_valence_band_eV": {"HSE06": 1.34, "r2SCAN": 0.75, "r2SCAN_in_the_large_cell": 0.74}, "below_conduction_band_in_HSE06_eV": 1.85}, {"transition": "(+1/0)", "above_valence_band_eV": {"HSE06": 1.93, "r2SCAN": 1.27, "r2SCAN_in_the_large_cell": 1.3}, "below_conduction_band_in_HSE06_eV": 1.27}, {"transition": "(0/-1)", "above_valence_band_eV": {"HSE06": 2.77, "r2SCAN": 2.23, "r2SCAN_in_the_large_cell": 2.24}, "below_conduction_band_in_HSE06_eV": 0.43}], "levels_of_metastable_charges_between": [{"transition": "(+3/+2)", "above_valence_band_eV": {"HSE06": 1.55, "r2SCAN": 0.83}, "below_conduction_band_in_HSE06_eV": 1.65}, {"transition": "(+2/+1)", "above_valence_band_eV": {"HSE06": 1.14, "r2SCAN": 0.67}, "below_conduction_band_in_HSE06_eV": 2.06}], "parts_alone": {"As_N": {"stable_charges_in_HSE06": [1, 0], "charge_transition_levels": [{"transition": "(+1/0)", "above_valence_band_eV": {"HSE06": 0.4, "r2SCAN": 0.06, "r2SCAN_in_the_large_cell": 0.05}, "below_conduction_band_in_HSE06_eV": 2.79}]}, "N_i": {"stable_charges_in_HSE06": [3, 2, 1, 0, -1], "charge_transition_levels": [{"transition": "(+3/+2)", "above_valence_band_eV": {"HSE06": 0.02, "r2SCAN": -0.53, "r2SCAN_in_the_large_cell": -0.51}, "below_conduction_band_in_HSE06_eV": 3.18}, {"transition": "(+2/+1)", "above_valence_band_eV": {"HSE06": 0.33, "r2SCAN": -0.17, "r2SCAN_in_the_large_cell": -0.16}, "below_conduction_band_in_HSE06_eV": 2.86}, {"transition": "(+1/0)", "above_valence_band_eV": {"HSE06": 1.99, "r2SCAN": 1.48, "r2SCAN_in_the_large_cell": 1.48}, "below_conduction_band_in_HSE06_eV": 1.2}, {"transition": "(0/-1)", "above_valence_band_eV": {"HSE06": 2.6, "r2SCAN": 2.05, "r2SCAN_in_the_large_cell": 2.05}, "below_conduction_band_in_HSE06_eV": 0.6}]}}, "states": [{"method": "HSE06", "charge": 5, "stable_for_fermi_levels_eV": null, "net_spin_μB": 0, "structure": "One As lies between the sites, with 4 N at 1.78 to 1.85 Å and 4 Ga at 2.45 to 2.73 Å. Of the host's other atoms, these have drawn together: N–Ga from 3.23 to 2.22 Å, Ga–Ga from 3.18 to 2.65 Å, Ga–Ga from 3.18 to 2.65 Å and N–Ga from 3.23 to 2.20 Å. Of the host's other atoms, these have drawn apart: Ga–N from 1.95 to 2.88 Å, Ga–N from 1.95 to 3.06 Å, Ga–N from 1.95 to 2.95 Å and Ga–N from 1.95 to 3.07 Å.", "energy_eV": {"HSE06": -4853.062}, "of_which_Kumagai_Oba_correction_eV": 4.521}, {"method": "HSE06", "charge": 4, "stable_for_fermi_levels_eV": null, "net_spin_μB": 1, "structure": "One As lies between the sites, with 3 N at 1.78 to 1.87 Å and 6 Ga at 2.56 to 2.66 Å. Of the host's other atoms, these have drawn apart: N–Ga from 1.95 to 2.98 Å. Its largest moments, in μB, are 0.27 on As, 0.17 on N, 0.10 on N, 0.10 on N and 0.10 on N.", "energy_eV": {"HSE06": -4853.074}, "of_which_Kumagai_Oba_correction_eV": 3.195}, {"method": "HSE06", "charge": 3, "stable_for_fermi_levels_eV": [0.0, 1.34], "net_spin_μB": 0, "structure": "One As lies between the sites, with 3 N at 1.80 to 1.96 Å and 6 Ga at 2.54 to 2.68 Å. Of the host's other atoms, these have drawn apart: Ga–N from 1.95 to 3.07 Å.", "energy_eV": {"HSE06": -4853.569}, "of_which_Kumagai_Oba_correction_eV": 1.924, "nearest_atoms": ["As 0.00 0.00 0.00", "N -1.26 0.72 1.07", "N 0.18 -1.82 0.70", "N 1.66 0.75 0.71", "Ga 1.90 0.83 -1.48", "Ga -1.38 0.80 -1.99", "Ga 0.23 -2.06 -1.48", "Ga -1.56 -1.20 1.62", "Ga 0.26 1.95 1.63", "Ga 1.93 -1.12 1.48", "N 0.28 1.78 -2.02", "N -1.40 -1.13 -2.02"]}, {"method": "HSE06", "charge": 2, "stable_for_fermi_levels_eV": null, "net_spin_μB": 1, "structure": "One Ga lies between the sites, with 3 N at 1.84 to 2.07 Å, 1 As at 2.28 Å and 2 Ga at 2.53 to 2.55 Å. One As lies between the sites, with 2 N at 1.82 to 1.90 Å and 4 Ga at 2.28 to 2.72 Å. A 4-fold site of Ga is empty, 1.30 Å from the Ga and 1.12 Å from the As. Those two atoms are 2.28 Å apart. Its largest moments, in μB, are 0.35 on As, 0.12 on Ga, 0.11 on N and 0.10 on N.", "energy_eV": {"HSE06": -4852.021}, "of_which_Kumagai_Oba_correction_eV": 0.98}, {"method": "HSE06", "charge": 1, "stable_for_fermi_levels_eV": [1.34, 1.93], "net_spin_μB": 0, "structure": "One As lies between the sites, with 2 N at 1.88 to 1.94 Å and 4 Ga at 2.18 to 2.71 Å. One Ga lies between the sites, with 3 N at 1.86 to 2.17 Å, 1 As at 2.18 Å and 2 Ga at 2.54 to 2.59 Å. A 4-fold site of Ga is empty, 1.03 Å from the As and 1.27 Å from the Ga. Those two atoms are 2.18 Å apart.", "energy_eV": {"HSE06": -4850.88}, "of_which_Kumagai_Oba_correction_eV": 0.327, "nearest_atoms": ["As -0.42 0.70 0.67", "Ga 0.23 -0.75 -0.83", "N 2.05 -1.14 -0.69", "N 0.21 0.19 2.36", "N 0.18 2.19 -0.40", "N -1.67 -1.20 -0.77", "N 0.21 -0.02 -2.88", "Ga 2.00 -0.99 -2.63", "Ga -1.51 2.98 0.19", "Ga -1.60 -0.99 -2.66", "Ga -2.95 0.05 0.14", "Ga 0.20 2.06 2.93"], "next_state_found": {"method": "HSE06", "higher_by_eV": {"HSE06": 0.19}, "net_spin_μB": 0, "structure": "One As lies on a 4-fold site of N, with 1 N at 1.98 Å and 4 Ga at 2.27 to 2.45 Å. One N lies between the sites, with 1 N at 1.42 Å, 1 Ga at 1.83 Å and 1 As at 1.98 Å. Those two atoms are 1.98 Å apart. Of the host's other atoms, these have drawn apart: Ga–N from 1.95 to 2.86 Å."}}, {"method": "HSE06", "charge": 0, "stable_for_fermi_levels_eV": [1.93, 2.77], "net_spin_μB": 1, "structure": "One N lies between the sites, with 1 As at 1.76 Å and 3 Ga at 1.89 to 2.09 Å. One As lies 0.54 Å from a 4-fold site of N, with 1 N at 1.76 Å and 4 Ga at 2.23 to 2.70 Å. Those two atoms are 1.76 Å apart. Its largest moments, in μB, are 0.56 on As and 0.14 on N.", "energy_eV": {"HSE06": -4848.953}, "of_which_Kumagai_Oba_correction_eV": 0, "nearest_atoms": ["N -0.49 0.29 0.67", "As 0.49 -0.29 -0.67", "Ga -1.81 -1.06 0.51", "Ga 0.03 2.10 0.51", "Ga 0.06 -0.03 2.65", "Ga 2.17 -1.25 0.45", "Ga 0.08 -0.04 -2.86", "N -1.63 -1.10 2.43", "N 0.15 1.97 2.43"], "next_state_found": {"method": "HSE06", "higher_by_eV": {"HSE06": 0.6}, "net_spin_μB": 1, "structure": "One N lies between the sites, with 1 As at 1.74 Å and 2 Ga at 1.86 to 1.90 Å. One As lies 0.64 Å from a 4-fold site of N, with 1 N at 1.74 Å and 3 Ga at 2.22 to 2.57 Å. Those two atoms are 1.74 Å apart. Its largest moments, in μB, are 0.48 on As and 0.17 on N."}}, {"method": "HSE06", "charge": -1, "stable_for_fermi_levels_eV": [2.77, 3.2], "net_spin_μB": 0, "structure": "One As lies 0.52 Å from a 4-fold site of N, with 1 N at 1.83 Å and 3 Ga at 2.21 to 2.49 Å. One N lies between the sites, with 1 As at 1.83 Å and 3 Ga at 1.84 to 2.03 Å. Those two atoms are 1.83 Å apart.", "energy_eV": {"HSE06": -4846.183}, "of_which_Kumagai_Oba_correction_eV": 0.005, "nearest_atoms": ["As 0.58 0.20 -0.68", "N -0.58 -0.20 0.68", "Ga -1.75 1.20 0.45", "Ga 0.09 -1.97 0.45", "Ga 0.07 0.14 2.57", "Ga 0.08 0.19 -2.83", "Ga 2.14 1.35 0.38", "N -1.62 1.26 2.41", "N 0.20 -1.87 2.39"], "next_state_found": {"method": "HSE06", "higher_by_eV": {"HSE06": 0.04}, "net_spin_μB": 0, "structure": "One As lies 0.50 Å from a 4-fold site of N, with 1 N at 1.84 Å and 3 Ga at 2.21 to 2.48 Å. One N lies between the sites, with 1 As at 1.84 Å and 3 Ga at 1.84 to 2.03 Å. Those two atoms are 1.84 Å apart."}}], "search": {"charges_tried": [-3, -2, -1, 0, 1, 2, 3, 4, 5, 6, 7], "r2SCAN_relaxations_in_the_small_cell": 668, "r2SCAN_relaxations_in_the_main_cell": 68, "HSE06_relaxations": 30}, "host_crystal": {"lattice": "relaxed in r²SCAN", "primitive_cell_Å": ["3.1830 0.0000 0.0000", "-1.5915 2.7566 0.0000", "0.0000 0.0000 5.1833"], "atoms_Å": ["Ga 0.0000 1.8377 0.0001", "Ga 1.5915 0.9189 2.5917", "N 0.0000 1.8377 1.9530", "N 1.5915 0.9189 4.5447"], "static_permittivity_in_r2SCAN_xx_yy_zz": [9.6, 9.6, 10.6], "supercells": {"small": {"atoms": 72, "nearest_image_Å": 9.9}, "main": {"atoms": 156, "nearest_image_Å": 12.6, "matrix": [[3, -1, 1], [-2, -3, 2], [1, -2, -2]], "k_point": [0.23, 0.27, 0.25]}, "large": {"atoms": 312, "nearest_image_Å": 16.4}}}, "notes_on_the_results": {"notes_with_values_in_HSE06_unless_they_name_another_method": ["As_N–N_i(+3) is simply an interstitial As, since the N has taken the site back, so its binding is the gain from that exchange.", "As_N–N_i(-1) was, in r²SCAN, 0.29 eV lower with its parts further apart, which isn't counted."]}, "run_times": ["search of many r²SCAN relaxations, four at a time, in the small cell, 15 runs (72 to 73 atoms): 874 to 1,748 s each on 16 vCPUs (AMD EPYC).", "r²SCAN relaxation, in the main cell, 69 runs: 49 to 454 s each on 8 vCPUs (AMD EPYC, Intel Xeon).", "HSE06 band edges, in the primitive cell (4 atoms): 11 s on 32 vCPUs (AMD EPYC).", "r²SCAN band edges, in the primitive cell, 2 runs (4 atoms): 6 to 9 s each on 32 vCPUs (AMD EPYC).", "HSE06 relaxation, in the main cell, 31 runs: 6 to 25 s each on one H100.", "r²SCAN relaxation, in the large cell: 58 s on 32 vCPUs (AMD EPYC).", "r²SCAN relaxation, in the large cell, 4 runs: 6 to 10 s each on one H100."]}